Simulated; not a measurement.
{"material": "amorphous SiO₂/largely crystalline HfO₂ with an oxide layer of 50% Pr and 50% Ti, at 3.6×10¹⁴ cations/cm²", "family": "thinner and thicker dipole layers between amorphous silica and largely crystalline hafnia", "design": {"dopant": "Pr", "codopant": "Ti", "share": 50, "cations": 4}, "added_cations_1e14_per_cm2": {"Pr": 1.81, "Ti": 1.81}, "method": "Learned potentials made this structure. NEP89 quenched the two films, and PET-MAD relaxed them, and then, with every mass set to 25 u, melted the middle of the stack at 5000 K, held it at 3200 K for 4.5 ps, cooled it to 1400 K in 9 ps and then to 100 K, and relaxed it. r²SCAN in our DFT code at 500 eV (PAW, Γ point, dipole correction) then relaxed it for up to 12 steps, towards 0.12 eV/Å. Atoms tagged 0 stayed where the potentials put them, and those tagged 2 moved as one body. The undoped stacks' and crystalline oxides' values were calculated beforehand in our DFT code, with the same PAW files. A threshold shift is the vacuum step of a blank, which is the same stack with a layer of HfO₂, less this stack's. The learned potential is poor for open 4f shells, so it melted La in place of Pr, and only the DFT relaxation tells the two apart. There Pr is trivalent, with its 4f electrons held in the core, so their levels are left out of the gap. The blank's layer has as many cations as this one. What HSE06 adds to the blank is taken from a blank with eight. No cell was tested for whether bonds still join the silica to the hafnia.", "check_against_measurements": "At this dose the method failed its check. With La, Al and Y, mean shifts from the blank were 0.165 V off, where predicting no shift gives 0.166, though the three came out in the measured order. From the stack with no layer, which wasn't the check's zero, they were 0.05 V off. The measured values were interpolated or scaled from other doses, and the other elements and quantities are unchecked at this one. No measured shift was compared for Pr. Measured with Ti alone, in other stacks: about +0.25 V for 1 nm of its oxide (Maeng et al., Applied Physics Letters 96, 082905, 2010).", "limits": "There is no silicon channel, gate metal or fixed charge, and the layer was put at the interface by hand. The potentials have no explicit long-range electrostatics. PET-MAD's energies favour large dipoles more than r²SCAN's do, so it probably exaggerates differences between layers. The slab's free faces can set its gap. The melt's height is fixed by an assumed volume for each oxide, which the added thickness mostly repeats.", "note": "This is one small glass. Its step scatters from glass to glass by 0.6 to 1.2 V, depending on the layer, so only the mean of many is a prediction. A state's shares are as our DFT code divides it among the atoms, and another division would give other shares.", "caution": "Some of these results are doubtful; see the notes after them.", "zero_of_the_shifts": "The blank only adds HfO₂ to HfO₂, which should shift nothing, yet its vacuum step lies 0.21 ± 0.05 V from that of the stack with no layer, for an unknown cause. So the zero of these shifts is unsure by about that much, and those from the blank were mostly more negative than the measured ones.", "threshold_shift_of_all_cells_V": {"mean": -0.266, "standard_error": 0.067, "cells": 128, "mean_from_the_stack_with_no_layer": -0.053}, "r2SCAN": {"vacuum_step_hafnia_less_silica_eV": -0.816, "slab_gap_eV": 3.209, "highest_filled_state_shares": {"O": 0.94, "Si": 0.0, "Hf": 0.05, "Pr": 0.0, "Ti": 0.0}, "lowest_empty_state_shares": {"O": 0.2, "Si": 0.01, "Hf": 0.03, "Pr": 0.0, "Ti": 0.75}, "threshold_shift_V": -0.612, "largest_force_left_eV_per_angstrom": 0.052, "dopants": {"Pr": {"effective_coordination_number": 5.42, "oxygen_bond_angstrom": 2.417, "share_of_its_oxygens_on_Si": 0.27, "share_of_its_oxygens_on_Hf": 1.0}, "Ti": {"effective_coordination_number": 4.0, "oxygen_bond_angstrom": 1.848, "share_of_its_oxygens_on_Si": 0.38, "share_of_its_oxygens_on_Hf": 0.75}}, "Si_O_Si_bridges": 44, "oxygens_on_one_Si": 9, "O_O_bonds": 0}, "structure_from_the_learned_potentials": {"cell_angstrom": [10.5, 10.5, 28.0], "elements": "O O O O O Si Si O O O O O O O Si O O Si O O O Si Si Si Si O O Si O O O Si O Si O O O O O O O Si O O O Si O Si O O Si Si O O Si O Si O O Si Si O O O Si O Si O O Si O Si O O O O Hf Hf O Hf Hf O O O O O O O O Hf O O Hf Hf O Hf O Hf Hf O O O Hf O Hf Hf O Hf O Hf O O O O Hf O Hf Hf O Hf O Hf O Hf O O O O O O O O O O O O O O O Hf Hf Hf O O Pr O O Pr O O O O O Ti Ti", "tags": "00010000110000011110000101110100111110010010011010111110110100111001111021121221221111122221212221111121122211212212122211121112221211222121211211111111111", "positions_angstrom": [[8.595, 2.858, 5.266], [7.49, 2.323, 7.576], [4.572, 2.184, 7.86], [2.026, 5.367, 15.222], [8.938, 7.068, 8.517], [7.246, 3.088, 6.167], [4.482, 1.883, 6.271], [7.182, 4.684, 6.449], [7.488, 3.696, 11.9], [5.304, 10.336, 10.984], [0.291, 10.341, 7.93], [3.583, 8.041, 5.814], [9.866, 8.601, 6.224], [5.073, 6.066, 6.378], [10.054, 2.414, 5.868], [1.349, 4.781, 12.705], [3.205, 6.34, 12.003], [4.639, 3.167, 9.263], [4.28, 2.242, 10.559], [5.875, 2.416, 5.587], [7.478, 7.368, 6.416], [3.532, 6.531, 6.418], [8.811, 2.454, 8.498], [3.939, 7.79, 11.931], [6.568, 6.095, 6.953], [8.721, 3.698, 9.517], [2.846, 0.171, 10.103], [2.274, 9.935, 13.433], [2.935, 6.519, 7.939], [3.713, 4.502, 9.416], [10.207, 0.818, 5.53], [3.209, 9.513, 6.402], [3.371, 3.431, 14.098], [0.545, 8.779, 11.136], [1.163, 9.867, 12.162], [3.33, 0.714, 12.608], [9.002, 1.144, 9.412], [2.65, 5.409, 5.604], [6.499, 6.269, 8.574], [6.146, 3.718, 9.6], [4.184, 0.282, 6.026], [2.167, 3.931, 6.145], [1.408, 5.602, 10.112], [8.343, 9.506, 8.043], [10.048, 2.59, 7.478], [7.615, 6.95, 9.532], [6.58, 4.79, 14.268], [9.527, 10.202, 8.94], [7.778, 5.813, 10.652], [0.786, 3.398, 5.442], [1.893, 4.121, 14.116], [3.97, 0.766, 11.083], [9.744, 9.394, 10.364], [1.43, 8.477, 9.804], [1.602, 6.012, 11.693], [2.064, 4.099, 7.78], [2.835, 9.17, 9.529], [10.441, 4.18, 17.304], [1.741, 9.798, 5.806], [7.466, 4.231, 10.391], [8.673, 8.107, 7.248], [3.147, 9.31, 8.004], [0.587, 7.294, 11.884], [3.86, 8.245, 10.378], [6.343, 9.136, 11.404], [3.262, 2.797, 5.741], [2.335, 5.307, 8.85], [7.072, 8.327, 10.193], [7.416, 9.957, 12.272], [7.012, 3.494, 13.412], [5.523, 7.959, 12.253], [0.245, 10.005, 6.34], [3.981, 2.689, 22.667], [7.067, 0.957, 17.472], [1.203, 0.502, 16.786], [1.539, 2.688, 22.728], [8.79, 0.963, 18.622], [2.688, 4.438, 22.302], [9.189, 7.937, 20.714], [0.986, 5.902, 16.929], [0.1, 6.187, 21.204], [9.229, 9.693, 22.664], [2.644, 5.924, 17.939], [5.25, 2.925, 19.1], [9.593, 5.386, 15.164], [1.059, 9.522, 14.623], [3.179, 10.484, 14.845], [9.229, 2.692, 22.666], [6.787, 2.69, 22.721], [2.687, 0.937, 22.301], [6.468, 0.94, 20.903], [4.894, 1.963, 16.242], [7.934, 4.439, 22.295], [6.287, 2.77, 17.458], [1.539, 9.686, 22.727], [0.102, 2.689, 21.198], [9.191, 0.946, 20.71], [9.621, 3.244, 15.58], [2.279, 9.318, 16.4], [8.307, 6.416, 17.692], [2.676, 9.653, 18.372], [4.97, 6.216, 19.117], [2.688, 7.936, 22.304], [3.906, 8.06, 16.57], [3.857, 4.382, 18.607], [5.35, 6.19, 21.194], [6.464, 4.44, 20.904], [7.935, 7.939, 22.296], [5.307, 9.223, 18.899], [1.704, 1.101, 18.66], [3.941, 0.94, 20.716], [8.208, 2.672, 14.17], [6.788, 6.19, 22.719], [3.981, 9.692, 22.673], [7.789, 5.826, 15.785], [3.939, 7.944, 20.717], [3.918, 7.921, 18.664], [7.938, 0.94, 22.293], [1.216, 0.939, 20.912], [0.103, 9.687, 21.197], [10.423, 6.216, 19.008], [8.981, 4.61, 18.585], [7.977, 2.862, 18.891], [5.35, 2.689, 21.195], [9.454, 1.493, 16.6], [8.049, 9.468, 18.747], [0.048, 2.211, 19.091], [1.214, 4.44, 20.916], [1.541, 6.187, 22.734], [3.984, 6.19, 22.67], [0.806, 3.033, 14.6], [6.789, 9.69, 22.722], [0.836, 7.887, 16.987], [5.044, 4.544, 16.942], [9.186, 4.445, 20.711], [3.937, 4.444, 20.714], [9.229, 6.189, 22.675], [0.034, 9.904, 19.065], [1.216, 7.934, 20.915], [9.542, 8.211, 18.435], [5.35, 9.69, 21.198], [4.36, 1.621, 14.464], [5.964, 2.223, 13.292], [6.466, 7.941, 20.905], [4.492, 5.975, 15.284], [9.145, 9.128, 16.507], [2.64, 2.79, 18.376], [6.498, 9.327, 16.869], [7.832, 4.012, 16.693], [9.038, 0.209, 14.249], [6.425, 7.234, 15.582], [6.12, 0.069, 14.684], [3.17, 8.582, 13.116], [7.389, 0.666, 13.643], [10.08, 10.389, 15.655]]}, "structure_after_r2SCAN": {"cell_angstrom": [10.5, 10.5, 28.0], "elements": "O O O O O Si Si O O O O O O O Si O O Si O O O Si Si Si Si O O Si O O O Si O Si O O O O O O O Si O O O Si O Si O O Si Si O O Si O Si O O Si Si O O O Si O Si O O Si O Si O O O O Hf Hf O Hf Hf O O O O O O O O Hf O O Hf Hf O Hf O Hf Hf O O O Hf O Hf Hf O Hf O Hf O O O O Hf O Hf Hf O Hf O Hf O Hf O O O O O O O O O O O O O O O Hf Hf Hf O O Pr O O Pr O O O O O Ti Ti", "tags": "00010000110000011110000101110100111110010010011010111110110100111001111021121221221111122221212221111121122211212212122211121112221211222121211211111111111", "positions_angstrom": [[8.595, 2.858, 5.266], [7.49, 2.323, 7.576], [4.572, 2.184, 7.86], [2.021, 5.266, 15.138], [8.938, 7.068, 8.517], [7.246, 3.088, 6.167], [4.482, 1.883, 6.271], [7.182, 4.684, 6.449], [7.461, 3.627, 11.853], [5.288, 10.285, 11.003], [0.291, 10.341, 7.93], [3.583, 8.041, 5.814], [9.866, 8.601, 6.224], [5.073, 6.066, 6.378], [10.054, 2.414, 5.868], [1.337, 4.702, 12.642], [3.195, 6.279, 11.973], [4.631, 3.158, 9.264], [4.291, 2.205, 10.542], [5.875, 2.416, 5.587], [7.478, 7.368, 6.416], [3.532, 6.531, 6.418], [8.811, 2.454, 8.498], [3.938, 7.724, 11.869], [6.568, 6.095, 6.953], [8.718, 3.709, 9.497], [2.844, 0.122, 10.1], [2.242, 9.868, 13.379], [2.935, 6.519, 7.939], [3.704, 4.493, 9.425], [10.207, 0.818, 5.53], [3.209, 9.513, 6.402], [3.384, 3.367, 14.04], [0.532, 8.736, 11.113], [1.132, 9.849, 12.114], [3.292, 0.681, 12.576], [9.003, 1.144, 9.412], [2.65, 5.409, 5.604], [6.499, 6.269, 8.574], [6.135, 3.724, 9.574], [4.184, 0.282, 6.026], [2.167, 3.931, 6.145], [1.385, 5.581, 10.092], [8.343, 9.506, 8.043], [10.048, 2.59, 7.478], [7.619, 6.935, 9.531], [6.526, 4.667, 14.207], [9.527, 10.202, 8.94], [7.773, 5.799, 10.654], [0.786, 3.398, 5.442], [1.888, 4.025, 14.043], [3.963, 0.732, 11.07], [9.74, 9.358, 10.335], [1.429, 8.428, 9.789], [1.586, 5.968, 11.677], [2.064, 4.099, 7.78], [2.833, 9.127, 9.52], [10.432, 3.992, 17.226], [1.741, 9.798, 5.806], [7.454, 4.221, 10.37], [8.673, 8.107, 7.248], [3.147, 9.31, 8.004], [0.58, 7.256, 11.874], [3.874, 8.173, 10.314], [6.326, 9.077, 11.392], [3.262, 2.797, 5.741], [2.335, 5.307, 8.85], [7.059, 8.312, 10.161], [7.422, 9.858, 12.256], [6.975, 3.379, 13.351], [5.518, 7.875, 12.208], [0.245, 10.005, 6.34], [3.97, 2.479, 22.548], [7.085, 0.807, 17.311], [1.166, 0.295, 16.705], [1.528, 2.478, 22.609], [8.773, 0.795, 18.509], [2.677, 4.228, 22.183], [9.177, 7.727, 20.594], [0.938, 5.736, 16.846], [0.089, 5.977, 21.084], [9.218, 9.483, 22.544], [2.61, 5.721, 17.844], [5.249, 2.734, 18.982], [9.618, 5.258, 15.127], [1.03, 9.368, 14.533], [3.133, 10.38, 14.791], [9.217, 2.482, 22.547], [6.776, 2.48, 22.601], [2.676, 0.727, 22.182], [6.457, 0.73, 20.783], [4.836, 1.79, 16.197], [7.923, 4.229, 22.176], [6.288, 2.604, 17.35], [1.528, 9.476, 22.607], [0.091, 2.479, 21.078], [9.18, 0.736, 20.591], [9.625, 3.09, 15.504], [2.252, 9.113, 16.308], [8.291, 6.262, 17.6], [2.672, 9.451, 18.258], [4.961, 6.006, 19.001], [2.676, 7.726, 22.184], [3.87, 7.848, 16.444], [3.832, 4.177, 18.501], [5.339, 5.98, 21.074], [6.453, 4.23, 20.784], [7.924, 7.729, 22.176], [5.286, 9.005, 18.775], [1.698, 0.889, 18.57], [3.929, 0.73, 20.597], [8.178, 2.575, 14.106], [6.777, 5.98, 22.6], [3.97, 9.482, 22.554], [7.795, 5.705, 15.697], [3.928, 7.734, 20.597], [3.904, 7.7, 18.55], [7.926, 0.73, 22.174], [1.205, 0.729, 20.793], [0.092, 9.477, 21.078], [10.405, 6.027, 18.894], [8.959, 4.431, 18.483], [7.963, 2.682, 18.784], [5.339, 2.479, 21.075], [9.461, 1.35, 16.502], [8.019, 9.299, 18.645], [0.039, 2.004, 18.977], [1.203, 4.23, 20.797], [1.53, 5.977, 22.615], [3.972, 5.98, 22.551], [0.811, 2.92, 14.506], [6.778, 9.48, 22.602], [0.782, 7.718, 16.881], [5.027, 4.351, 16.838], [9.174, 4.235, 20.592], [3.926, 4.234, 20.594], [9.218, 5.979, 22.556], [0.029, 9.693, 18.957], [1.205, 7.724, 20.795], [9.501, 8.036, 18.337], [5.338, 9.48, 21.078], [4.33, 1.512, 14.415], [5.933, 2.112, 13.236], [6.455, 7.731, 20.785], [4.478, 5.778, 15.2], [9.07, 8.983, 16.392], [2.63, 2.578, 18.296], [6.472, 9.162, 16.774], [7.831, 3.874, 16.598], [9.059, 0.152, 14.158], [6.427, 7.095, 15.496], [6.103, -0.043, 14.635], [3.154, 8.549, 13.005], [7.381, 0.573, 13.616], [10.057, 10.224, 15.572]]}, "notes_on_the_results": {"known_limit": "Where our DFT code holds a lanthanide's 4f shell in the core, it uses pslibrary's PAW files with an added f projector. That projector was set by agreement with VASP, so a repeat in VASP isn't wholly independent. "}, "run_times": ["melt and quench of 2 cells with the learned potential PET-MAD, 64 runs (155 atoms): 2,982 to 7,378 s each on 4 vCPUs (AMD EPYC, Intel Xeon).", "r²SCAN relaxation in our DFT code, 128 runs (155 atoms): 131 to 1,157 s each on 16 vCPUs (AMD EPYC, Intel Xeon).", "HSE06 single point in our DFT code, 4 runs (155 atoms): 582 to 663 s each on 16 vCPUs (AMD EPYC)."]}